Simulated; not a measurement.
{"formula": "IrPdCuSn", "space_group": "F-43m", "property": "Mössbauer parameters", "of": {"nucleus": "193Ir"}, "method": {"name": "r²SCAN", "program": "dft", "known_error": "In our tests its isomer shifts missed 7 measured ones by 0.12 mm/s on average, of a range of 2.5, but none was in an alloy."}, "notes": ["The parameters are for atoms at rest. They are calculated with harder PAW data than usual. Velocities are for the γ ray of 73 keV.", "The isomer shift is against Ir metal, from the density at the nucleus by a straight line that is fitted to the measured shifts of 7 sites. So few sites make the known error itself unsure, and five of them are complex ions, which we calculated in salts of our own choice.", "The values leave out spin–orbit coupling."], "structure": {"cell": {"a": 6.231}, "sites": [["Ir", "4a", 0, 0, 0], ["Pd", "4b", 0.5, 0.5, 0.5], ["Cu", "4c", 0.25, 0.25, 0.25], ["Sn", "4d", 0.75, 0.75, 0.75]], "relaxed_in": "r²SCAN", "starting_structure": "a calculated one from the Alexandria database"}, "values": {"sites": {"Ir": {"isomer_shift_mm_per_s": -1.02, "quadrupole_splitting_mm_per_s": 0}}}, "ground_state": {"method": "r²SCAN", "program": "dft", "energy_above_hull_meV_per_atom": 64, "magnetic_order": "none"}, "notes_on_the_results": {"notes": ["By Löwdin's projections, Ir's d orbitals hold 8.34 electrons. These counts move charge from anions to cations, so they compare only between sites with like neighbours, and to about 0.03 electron."]}, "run_times": {"this_property": ["r²SCAN single point with electric field gradients, 2 runs (4 atoms, 800 eV cutoff): 89 s (19×19×19 k-mesh) and 1.8 min (25×25×25 k-mesh) on 4 vCPUs.", "r²SCAN single point (4 atoms, 15×15×15 k-mesh): 27 s on 4 vCPUs (Intel Xeon).", "Together these used 15 vCPU-minutes."]}}